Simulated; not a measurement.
{"title": "B₂H₆(g) → BH₃* + BH₃(g), at the two atoms of one dimer (bare Ge and bare Ge) on otherwise H-covered Ge₀.₈₇₅Sn₀.₁₂₅(001)-2×1, strained to the lattice of Ge (−1.9%)", "sort": "dissociative adsorption", "process": "epitaxy on Ge₀.₈₇₅Sn₀.₁₂₅ from the vapour, or its doping, pretreatment or contamination", "equation": "B₂H₆(g) → BH₃* + BH₃(g)", "surface": "H-covered Ge₀.₈₇₅Sn₀.₁₂₅(001)-2×1, strained to the lattice of Ge (−1.9%): rows of dimers, eight to a cell. Each dangling bond bears H, except at the reacting site. The site is the two atoms of one dimer (Ge and Ge), which are bare. What it costs to uncover a site isn't counted. In the equation, * marks a group on the surface.", "molecules": ["diborane"], "series": [{"series": "dissociative adsorption, as the crystal changes (reaction: B₂H₆(g) → BH₃* + BH₃(g); face: (001)-2×1; cover of the other sites: H; strain: that of growth on Ge; at the two atoms of one dimer (bare Ge and bare Ge))", "what_changes": "the crystal", "here": "Ge₀.₈₇₅Sn₀.₁₂₅"}, {"series": "dissociative adsorption, as the reaction changes (crystal: Ge₀.₈₇₅Sn₀.₁₂₅; face: (001)-2×1; cover of the other sites: H; strain: that of growth on Ge; at the two atoms of one dimer (bare Ge and bare Ge))", "what_changes": "the reaction", "here": "B₂H₆(g) → BH₃* + BH₃(g)"}], "method": {"slab": "The slab has 7 atomic layers, and was built, before its strain, at the weighted mean of the r²SCAN+rVV10 lattice constants of Ge and Sn. Its atoms are in one fixed random arrangement, apart from the site's, and other arrangements would give other values. Its lowest two layers are held, as is the underside's ending of H. The top's reconstruction and cover were chosen, and weren't tested against others. For this record DFT relaxed all but the 64 held atoms of the slab's 158 (Sn₁₃Ge₉₉H₄₆), in a periodic cell of 16.00 by 16.00 Å at 90° (2.56 nm²) that is 27.5 Å high.", "dft": "Plane-wave PAW DFT in our DFT code, with a cutoff of 510 eV (around which the plane waves fade out), the single k-point (0.25, 0.25), Gaussian smearing of 0.02 eV and a dipole correction. Each gas is one molecule in a box, at the same cutoff. Structures were converged on r²SCAN+rVV10's own forces, to 0.03 eV/Å unless a doubt says otherwise, by our optimiser, in which a learned potential only chooses the next point. Each energy is then a single point with a search for lower electronic states, magnetic ones included. The values in HSE06-D3(BJ), rev-vdW-DF2 and RPBE are such single points on r²SCAN+rVV10's structures, and not those methods' own minima or saddles. RPBE has no dispersion term, so can put a state that dispersion binds, as it does a large adsorbed molecule, far too high.", "search": "Paths were searched with the potential PET-MAD (PET-MAD-S 1.6, learned from r²SCAN without spin), with D3(BJ) added. From 2 choices of reacting atoms it relaxed 336 poses with the bonds half made, tried to climb from 62 of them to saddles, and drove the bonds from 30 other starts, and found 22 paths, repeats included. 5 of the lowest paths were then tried in DFT. The record gives one that runs downhill from the gas if there is one, and otherwise the lowest, preferring those without side reactions. Each saddle has a negative curvature in DFT, and was followed down on both sides. A lower path, or another reaction altogether, may exist. Any barrier between the gas and the path's start wasn't searched for in DFT.", "zero_point_terms": "They are harmonic, from the vibrations of 12 atoms at and around the reacting bonds, with all the others held. Each is for r²SCAN+rVV10's own states, and needn't suit a method whose value is between others.", "warnings": "The optimiser's points go through the program's interface for dynamics, which can warn of a trajectory's energy whenever the search jumps to an unrelated structure. A real change of electronic state at a given structure shows against its single point, and is then listed as a doubt."}, "known_errors": ["This sort of step missed our check against measurements. Against 3 measured activation energies of hydrides' and HCl's sticking on Si(001) and Ge(001), with zero-point terms added and the lowest of our mechanisms for each, r²SCAN+rVV10 was off by 0.33 eV on average (98% of their mean size), and too low in each. On the same structures the error was 0.26 eV (77%) in HSE06-D3(BJ), 0.21 eV (62%) in rev-vdW-DF2, 0.19 eV (57%) in RPBE. An apparent activation energy of sticking is only a rough measure of the saddle's energy from the gas.", "In 94 random steps of this kind, a second search with two to four times the tries found a path more than 0.1 eV lower, or one with no barrier, in 6, where barriers averaged 1.0 eV. Six slower ones hadn't ended, and neither search can find a mechanism that wasn't among its routes.", "On our structures, mostly of non-metals, VASP's single points repeated 133 of r²SCAN+rVV10's barriers to 0.008 eV on average (1% of their mean size), and 159 reaction energies to 0.012 eV (1%). A finer k-mesh moved such values by under 0.01 eV on average (under 1%), and by 0.17 eV at most.", "Energies are electronic ones, extrapolated to no smearing, with no zero-point, thermal or entropy terms and no spin–orbit coupling. They hold for this slab and coverage, and the slab's size wasn't varied for this case."], "doubts": ["Some of these results are doubtful; see the notes after them."], "reacting_bonds": {"site_and_mechanism": "one BH₃ stays on a surface Ge atom", "bonds_to_form": ["B159–Ge12"], "bonds_to_break": ["B159–B160", "B159–H161", "B160–H162"]}, "outcome": "One saddle was found on the path. After that the atoms had to be dragged into the product's bonding, and fell out of it when they were let go, so the path's end is no minimum. The path's end lies 0.21 eV above the saddle, so the whole step needs more than its barrier. The path's largest rise is from the path's start to the products apart.", "values": [{"quantity": "barrier, for a part of the step"}, {"quantity": "saddle's energy from the gas, for a part of the step"}, {"quantity": "largest rise"}, {"quantity": "adsorption energy", "definition": "The energy of the path's start less that of the reactants apart. It's negative where the gas binds, before it reacts. Only places near the reacting sites were searched.", "eV": {"r²SCAN+rVV10": -0.28, "HSE06-D3(BJ)": -0.39, "rev-vdW-DF2": -0.27, "RPBE": 0.2}, "agreement": "The slab's 3 methods with dispersion agree on the sign, and span 0.12 eV, or 43% of r²SCAN+rVV10's value. RPBE, without dispersion, has the opposite sign to r²SCAN+rVV10.", "zero_point_term_to_add_eV": {"r²SCAN+rVV10": 0.02}}, {"quantity": "reaction energy", "definition": "The energy of the products apart less that of the reactants apart. It's negative where the step releases energy. The surface after was relaxed from this path's end, and may not be in its lowest form.", "eV": {"r²SCAN+rVV10": 1.09, "HSE06-D3(BJ)": 1.05, "rev-vdW-DF2": 1.12, "RPBE": 1.48}, "agreement": "The slab's 3 methods with dispersion agree on the sign, and span 0.07 eV, or 6% of r²SCAN+rVV10's value. RPBE, without dispersion, has the same sign as r²SCAN+rVV10.", "zero_point_term_to_add_eV": {"r²SCAN+rVV10": -0.19}}, {"quantity": "reaction energy to the lowest product found", "definition": "The same equation's energy, to the lowest product of a separate search over sites and conformers, which was built by rule and relaxed by DFT. No path to that product was calculated. This case's series take this value. Its route or site, before it relaxed: one BH₃ stays on a surface Ge atom. In it Ge11 is bonded to B159, Ge27, Ge12 and Sn23; B159 is bonded to H163, H164, H162, Ge11 and Ge12; H162 is bonded to B159 and Ge12.", "eV": {"r²SCAN+rVV10": 0.66, "HSE06-D3(BJ)": 0.69, "rev-vdW-DF2": 0.88, "RPBE": 1.09}, "agreement": "The slab's 3 methods with dispersion agree on the sign, and span 0.22 eV, or 33% of r²SCAN+rVV10's value. RPBE, without dispersion, has the same sign as r²SCAN+rVV10."}], "notes": ["Where two minima follow each other on the path, the saddle between them wasn't located. They can differ in conformation or in bonding.", "No rate is given, since the barrier or the vibrations that were calculated don't support one."], "states": {"about": "All of these are r²SCAN+rVV10's, unless a key names another method. An atom's number is its place in the cell, and a bonded neighbour is any atom within about 1.3 times the sum of the covalent radii, which at a saddle can be a mere contact. Energies count from the surface before the step, with any arriving gas far away. An imaginary wavenumber is from DFT's curvature along a direction that the optimiser's model gave, so its size is a lower limit. Stiff vibrations are the harmonic ones above 1300 cm⁻¹, of the atoms around the reacting bonds alone. Bader's charges are left out where their basins were doubtful, and on a slab with covalent bonds between like atoms, where their signs can mislead. Löwdin's are on another scale, and are too positive by the electrons that their orbitals miss, as their mean shows. A slab's gap and edges are those of the whole thin slab at its k-points, surface states and underside included, so they aren't the material's own. Those points omit Γ, so they can overstate even the slab's gap, and serve only to compare states. Where a molecule has no bound empty level, its LUMO is a state of its box. The dipole is the whole cell's, and is positive where its positive end is on top.", "in_order": [{"state": "the surface before the step", "is": "a minimum", "bonded_neighbours_Å": {"Ge12": "Ge24 2.43, Ge28 2.47, Ge11 2.50"}, "loewdin_charges_e": {"Ge12": 0.21, "mean of all atoms": 0.03}, "gap_eV": {"r²SCAN+rVV10": 0.98, "HSE06-D3(BJ)": 1.35}, "band_edges_from_the_vacuum_eV": {"r²SCAN+rVV10": {"highest_filled": -4.95, "lowest_empty": -3.97}, "HSE06-D3(BJ)": {"highest_filled": -5.1, "lowest_empty": -3.75}}, "dipole_e_Å": 0.23}, {"state": "the arriving gas", "is": "a molecule of B₂H₆", "lengths_Å": {"B159–B160": 1.75, "B159–H161": 1.31, "B160–H162": 1.31}, "stiff_vibrations_per_cm": [1711, 1884, 2027, 2189, 2600, 2614, 2691, 2706], "bonded_neighbours_Å": {"B159": "H163 1.19, H164 1.19, H162 1.31, H161 1.31, B160 1.75", "B160": "H166 1.19, H165 1.19, H161 1.31, H162 1.31, B159 1.75", "H161": "B160 1.31, B159 1.31", "H162": "B159 1.31, B160 1.31"}, "loewdin_charges_e": {"B159": -0.15, "B160": -0.15, "H161": 0.21, "H162": 0.21, "mean of all atoms": 0.05}, "homo_lumo_gap_eV": {"r²SCAN+rVV10": 6.54, "HSE06-D3(BJ)": 7.48}}, {"state": "the path's start", "is": "a minimum", "energy_eV": -0.28, "lengths_Å": {"B159–Ge12": 4.4, "B159–B160": 1.75, "B159–H161": 1.33, "B160–H162": 1.31}, "stiff_vibrations_per_cm": [1678, 1849, 2035, 2169, 2421, 2618, 2668, 2717], "bonded_neighbours_Å": {"Ge12": "Ge24 2.44, Ge28 2.48, Ge11 2.52", "B159": "H164 1.19, H163 1.19, H162 1.32, H161 1.33, B160 1.75", "B160": "H165 1.19, H166 1.21, H161 1.31, H162 1.31, B159 1.75", "H161": "B160 1.31, B159 1.33", "H162": "B160 1.31, B159 1.32"}, "loewdin_charges_e": {"Ge12": 0.23, "B159": -0.15, "B160": -0.15, "H161": 0.2, "H162": 0.23, "mean of all atoms": 0.03}, "gap_eV": {"r²SCAN+rVV10": 1.2, "HSE06-D3(BJ)": 1.58}, "dipole_e_Å": 0.41}, {"state": "the saddle", "is": "a saddle", "energy_eV": 0.77, "lengths_Å": {"B159–Ge12": 2.74, "B159–B160": 1.89, "B159–H161": 2.05, "B160–H162": 1.29}, "angles_deg": {"B160–B159–Ge12": 70, "H161–B159–Ge12": 42}, "imaginary_wavenumber_per_cm": 294, "stiff_vibrations_per_cm": [1789, 1953, 2061, 2549, 2604, 2656, 2729], "bonded_neighbours_Å": {"Ge12": "H161 1.85, Ge24 2.46, Ge28 2.56, Ge11 2.57", "B159": "H164 1.19, H163 1.19, H162 1.33, B160 1.89", "B160": "H165 1.19, H166 1.20, H161 1.28, H162 1.29, B159 1.89", "H161": "B160 1.28, Ge12 1.85", "H162": "B160 1.29, B159 1.33"}, "loewdin_charges_e": {"Ge12": 0.25, "B159": -0.11, "B160": -0.34, "H161": 0.13, "H162": 0.23, "mean of all atoms": 0.03}, "gap_eV": {"r²SCAN+rVV10": 1.29, "HSE06-D3(BJ)": 1.68}, "dipole_e_Å": 0.33}, {"state": "intermediate 1", "is": "a minimum", "energy_eV": 0.53, "lengths_Å": {"B159–Ge12": 2.15, "B159–B160": 1.98, "B159–H161": 2.53, "B160–H162": 1.29}, "other_bonds_since_the_reactants": "Ge12–B160 and Ge12–H161 formed, and Ge12–Ge28 parted"}, {"state": "the path's end", "is": "no minimum, but the point to which the atoms were dragged", "energy_eV": 0.98, "lengths_Å": {"B159–Ge12": 2.26, "B159–B160": 3.77, "B159–H161": 3.96, "B160–H162": 2.81}, "other_bonds_since_the_reactants": "Ge12–H162 and Ge28–B159 formed"}, {"state": "the surface after the step", "is": "a minimum", "lengths_Å": {"B159–Ge12": 2.24}, "stiff_vibrations_per_cm": [1978, 2549, 2647], "bonded_neighbours_Å": {"Ge12": "H162 1.82, B159 2.24, Ge24 2.45, Ge11 2.53, Ge28 2.61", "B159": "H163 1.19, H164 1.20, H162 1.28, Ge12 2.24, Ge28 2.29", "H162": "B159 1.28, Ge12 1.82"}, "loewdin_charges_e": {"Ge12": 0.36, "B159": -0.42, "H162": 0.12, "mean of all atoms": 0.03}, "gap_eV": {"r²SCAN+rVV10": 1.27, "HSE06-D3(BJ)": 1.65}, "band_edges_from_the_vacuum_eV": {"r²SCAN+rVV10": {"highest_filled": -4.97, "lowest_empty": -3.7}, "HSE06-D3(BJ)": {"highest_filled": -5.13, "lowest_empty": -3.48}}, "dipole_e_Å": 0.21, "other_bonds_since_the_reactants": "Ge12–H162 and Ge28–B159 formed"}, {"state": "the leaving gas", "is": "a molecule of BH₃", "stiff_vibrations_per_cm": [2560, 2692, 2692], "bonded_neighbours_Å": {"B160": "H166 1.19, H161 1.19, H165 1.19", "H161": "B160 1.19"}, "loewdin_charges_e": {"B160": 0.02, "H161": 0.06, "mean of all atoms": 0.05}, "homo_lumo_gap_eV": {"r²SCAN+rVV10": 6.27, "HSE06-D3(BJ)": 7.17}}]}, "structures": {"about": "Positions in Å of the reacting groups and the atoms that hold them, with the vacuum along +z. The slab is periodic in its plane, so two bonded atoms may be printed a cell apart. The minima and saddles are r²SCAN+rVV10's.", "the path's start": "Ge11 8.63 8.26 16.35; Ge12 10.99 8.06 15.49; Ge24 11.87 5.94 14.64; Ge28 11.96 10.09 14.43; B159 13.78 9.63 18.51; B160 13.11 8.20 17.76; H161 13.69 9.25 17.24; H162 13.25 8.53 19.02; H163 14.94 9.64 18.79; H164 13.06 10.55 18.71; H165 13.74 7.23 17.52; H166 11.92 8.23 17.51", "the saddle": "Ge11 8.64 8.26 16.38; Ge12 11.07 8.03 15.57; Ge24 11.83 5.94 14.52; Ge28 11.99 10.15 14.48; B159 12.86 9.30 17.20; B160 12.87 7.44 17.54; H161 11.64 7.66 17.29; H162 13.29 8.49 18.16; H163 13.79 9.71 16.59; H164 12.01 9.97 17.70; H165 13.63 6.99 16.75; H166 12.63 6.79 18.52", "the surface after the step": "Ge11 8.63 8.26 16.36; Ge12 11.02 8.01 15.57; Ge24 11.81 5.93 14.54; Ge28 12.04 10.15 14.51; B159 12.95 8.94 16.23; H162 12.14 8.28 16.97; H163 13.80 8.23 15.79; H164 13.21 9.91 16.88"}, "notes_on_the_results": {"doubts": ["By intermediate 1, Ge12–Ge28 parted too. The equation doesn't show that, and the energies include it."]}, "run_times": ["relaxations with the learned potential PET-MAD and D3(BJ) (158 atoms): 54 s on 8 vCPUs (AMD EPYC).", "r²SCAN+rVV10 relaxation in our DFT code, with the learned potential PET-MAD choosing the steps, 15 runs (158 to 166 atoms): 110 to 1,420 s each on 16 vCPUs (AMD EPYC, Intel Xeon).", "r²SCAN+rVV10 single point in our DFT code, with a search for lower electronic states, 19 runs (158 to 166 atoms): 290 to 913 s each on 16 vCPUs (AMD EPYC, Intel Xeon, Intel Xeon 6975P-C, Intel Xeon Platinum 8488C).", "search for the step's paths with the learned potential PET-MAD and D3(BJ), 2 runs (166 atoms): 6,060 to 11,250 s each on 16 vCPUs (AMD EPYC).", "r²SCAN+rVV10 relaxation of a molecule in our DFT code, with the learned potential PET-MAD choosing the steps, 3 runs (4 to 8 atoms): 18 to 29 s each on 8 vCPUs (AMD EPYC, Intel Xeon).", "r²SCAN+rVV10 single point of a molecule in our DFT code, with a search for lower electronic states, 3 runs (4 to 8 atoms): 19 to 74 s each on 8 vCPUs (AMD EPYC, AMD EPYC 9755, Intel Xeon).", "r²SCAN+rVV10 search for saddles and their ends in our DFT code, with the learned potential PET-MAD choosing the steps, 2 runs (166 atoms): 9,341 to 13,021 s each on 16 vCPUs (AMD EPYC).", "search for the lowest product with the learned potential PET-MAD and D3(BJ) (166 atoms): 250 s on 16 vCPUs (Intel Xeon).", "rev-vdW-DF2 single point in our DFT code, with a search for lower electronic states, 4 runs (158 to 166 atoms): 182 to 575 s each on 16 vCPUs (AMD EPYC, Intel Xeon).", "RPBE single point in our DFT code, with a search for lower electronic states, 4 runs (158 to 166 atoms): 175 to 358 s each on 16 vCPUs (AMD EPYC, Intel Xeon).", "HSE06-D3(BJ) single point in our DFT code, with a search for lower electronic states, 4 runs (158 to 166 atoms): 47 to 59 s each on one H100.", "ωB97M-V single point in our DFT code, with a search for lower electronic states, 2 runs (162 to 166 atoms): 140 to 143 s each on one H100.", "rev-vdW-DF2 single point of a molecule in our DFT code, with a search for lower electronic states, 3 runs (4 to 8 atoms): 9 to 15 s each on 8 vCPUs (AMD EPYC, AMD EPYC 9755).", "RPBE single point of a molecule in our DFT code, with a search for lower electronic states, 3 runs (4 to 8 atoms): 5 to 13 s each on 8 vCPUs (AMD EPYC, AMD EPYC 9755, Intel Xeon).", "HSE06-D3(BJ) single point of a molecule in our DFT code, with a search for lower electronic states, 3 runs (4 to 8 atoms): 12 to 16 s each on 8 vCPUs (AMD EPYC, AMD EPYC 9755).", "a run of our DFT code that needed more memory (158 atoms): 642 s on 16 vCPUs (AMD EPYC).", "r²SCAN+rVV10 force constants by finite differences in our DFT code, 6 runs (158 to 166 atoms): 627 to 2,898 s each on 16 vCPUs (AMD EPYC).", "r²SCAN+rVV10 force constants by finite differences in our DFT code, 3 runs (4 to 8 atoms): 50 to 83 s each on 8 vCPUs (AMD EPYC, AMD EPYC 9755).", "rev-vdW-DF2 single points on 3 structures in our DFT code, with a search for lower electronic states (166 atoms): 2,991 s on 16 vCPUs (Intel Xeon).", "RPBE single points on 3 structures in our DFT code, with a search for lower electronic states (166 atoms): 592 s on 16 vCPUs (AMD EPYC).", "HSE06-D3(BJ) single points on 3 structures in our DFT code, with a search for lower electronic states (166 atoms): 138 s on one H100."]}